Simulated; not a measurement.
{"formula": "Na2PbMgO4", "space_group": "P2/m", "property": "band gap", "method": {"name": "HSE06, without phonons or spin–orbit coupling, but for the values that name the coupling", "program": "dft", "known_error": "In our tests on 150 semiconductors to which it gave 1 to 4 eV, HSE06 missed the measured gap by 0.3 eV on average, and was up to about 1 eV too narrow in ionic ones."}, "notes": ["The change that spin–orbit coupling makes to the gap is from HSE06 made self-consistent with it.", "Coordinates of k are in the reciprocal axes of the conventional cell."], "structure": {"cell": {"a": 5.468, "b": 3.243, "c": 5.713, "beta": 107.91}, "sites": [["Na", "1a", 0, 0, 0], ["Na", "1e", 0.5, 0.5, 0], ["Pb", "1f", 0, 0.5, 0.5], ["Mg", "1g", 0.5, 0, 0.5], ["O", "2m", 0.2472, 0, 0.7195], ["O", "2n", 0.2645, 0.5, 0.2939]], "relaxed_in": "r²SCAN", "starting_structure": "a calculated one from the Alexandria database"}, "values": {"band_gap_eV": 2.73, "gap_type": "indirect", "valence_top_at": "zone-boundary point k = (0.5, 0.5, −0.5)", "conduction_bottom_at": "Γ", "least_direct_gap_eV": 2.82, "least_direct_gap_at": "Γ", "band_gap_with_spin_orbit_eV": 2.73, "least_direct_gap_with_spin_orbit_eV": 2.83}, "ground_state": {"method": "r²SCAN", "program": "dft", "energy_above_hull_meV_per_atom": 32, "band_gap_eV": 1.93, "band_gap_with_spin_orbit_eV": 1.94, "magnetic_order": "none"}, "run_times": {"this_property": ["HSE06 single point with band energies, 2 runs (8 atoms): 7 s (45 k-points, bands at 1 k-point) and 12 s (96 k-points, bands at 2 k-points) on 16 vCPUs (Intel Xeon).", "HSE06+SOC single point with band energies (8 atoms, 45 k-points, bands at 1 k-point): 28 s on 16 vCPUs (Intel Xeon).", "Together these used 13 vCPU-minutes."]}}